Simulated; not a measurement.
{"material": "amorphous B₀.₆Hf₀.₄O₁.₇ on 4H-SiC", "family": "amorphous insulators on GaN and silicon carbide", "design": {"channel": "4H-SiC", "host": "B", "guest": "Hf", "share": 0.4, "nitrogen": 0}, "what": "one cell of amorphous B₀.₆Hf₀.₄O₁.₇", "formula": "Hf17B26O73", "method": "Quenched from the melt with the learned potential PET-MAD, which also gave the vibrations, and relaxed with its cell in r²SCAN (our DFT code). The gap with vibrations is from one snapshot, so its difference from the gap at rest is noisy. A gap is at Γ. It passes over one filled level for every 20 anions, and up to as many empty ones that are spread over fewer than ten atoms. The optical permittivity is from r²SCAN in VASP.", "check_against_measurements": {"summary": "Barriers for holes were compared with 18 photoemission values from three groups, mostly of simple oxides on GaN. A change of insulator within one group's values was 0.63 eV off, against 1.03 eV for predicting no change, but among the metal oxides alone it was hardly better than predicting no change. Barriers for electrons failed the same check (1.6 eV off, no better than no change), and oxynitrides, the interface's own dipole and the other properties are unchecked.", "properties": {"barrier for holes": {"bar": "missed, with an error in a change of 0.63 eV, where 0.5 was allowed and predicting no change gives 1.03", "least_change_taken_as_resolved": "0.65 eV"}}, "failed": {"barrier for electrons": "an error in a change of 1.63 eV, against a bar of 0.50 and 1.60 for predicting no change"}}, "known_limit": "Against 12 measured cases on GaN and SiC, ten of this method's conduction edges were within about 0.8 eV, as often high as low. MgO's was about 3 eV too low, and that of an oxide of Al and Ti 1.5 eV too high. So a change in the barrier for electrons between insulators was no better than predicting none.", "caveats": ["By our own rule, a cell is partly crystallised if its cations' strongest Bragg peak is over half a perfect crystal's. Glassy ones have 0.15 to 0.4 of it, and some lie between.", "The hybrid's gaps of these glasses can miss those of real films by about 2 eV either way. Silica's is 9.9 eV against a measured 8.9 (Afanas'ev and Stesmans, 2000), and MgO's barriers on GaN are 2.3 eV for holes and 0.1 for electrons, against a measured 1.2 and 2.8 (Supardan and colleagues, 2019)."], "quench_ps": 14.1, "partly_crystallised": false, "density_g_cm3": 5.013, "optical_permittivity_zz": 2.814, "gap_ev": {"r2scan": 5.309, "hse06": 6.419, "dielectric_dependent_pbe0": 8.283, "dielectric_dependent_pbe0_with_vibrations": 7.97}, "cations": {"B": {"anions_around": 3.038, "median_bond_angstrom": 1.376}, "Hf": {"anions_around": 6.235, "median_bond_angstrom": 2.111}}, "largest_force_left_ev_angstrom": 0.054, "structure_from_learned_potential": {"lattice_angstrom": [[11.595, 0.0, 0.0], [0.0, 11.595, 0.0], [0.0, 0.0, 11.595]], "sites_fractional": [["O", 0.9495, 0.4438, 0.37], ["B", 0.038, 0.0792, 0.9622], ["O", 0.5843, 0.7475, 0.0247], ["O", 0.0809, 0.3566, 0.1775], ["B", 0.0399, 0.3174, 0.7152], ["O", 0.8083, 0.7747, 0.161], ["Hf", 0.2089, 0.8651, 0.3859], ["Hf", 0.9459, 0.5117, 0.7045], ["Hf", 0.5892, 0.0227, 0.1529], ["O", 0.387, 0.4769, 0.8816], ["O", 0.5876, 0.2518, 0.4775], ["B", 0.6644, 0.5113, 0.0365], ["O", 0.3223, 0.1401, 0.8296], ["Hf", 0.6988, 0.7513, 0.5457], ["O", 0.7506, 0.1288, 0.477], ["Hf", 0.2932, 0.2633, 0.7197], ["B", 0.1621, 0.6694, 0.7594], ["B", 0.5469, 0.1741, 0.7068], ["O", 0.5704, 0.8534, 0.5673], ["Hf", 0.2271, 0.3658, 0.2896], ["O", 0.6942, 0.6461, 0.4121], ["O", 0.9971, 0.3637, 0.6173], ["O", 0.8241, 0.852, 0.5128], ["O", 0.2762, 0.1528, 0.5716], ["O", 0.9459, 0.6856, 0.0394], ["Hf", 0.9767, 0.9005, 0.5639], ["O", 0.4785, 0.7019, 0.2011], ["O", 0.6431, 0.1465, 0.646], ["Hf", 0.464, 0.512, 0.2632], ["O", 0.3137, 0.7859, 0.5204], ["O", 0.497, 0.3716, 0.1704], ["Hf", 0.0357, 0.6232, 0.3866], ["O", 0.3838, 0.3768, 0.3771], ["O", 0.3598, 0.6179, 0.3986], ["O", 0.5678, 0.4884, 0.4048], ["O", 0.7599, 0.4518, 0.4466], ["O", 0.457, 0.1718, 0.1226], ["B", 0.43, 0.8187, 0.2132], ["Hf", 0.0933, 0.162, 0.526], ["O", 0.1732, 0.5133, 0.387], ["O", 0.0133, 0.3745, 0.8152], ["B", 0.5293, 0.2665, 0.1392], ["B", 0.3485, 0.182, 0.1792], ["O", 0.9404, 0.92, 0.188], ["B", 0.8629, 0.1363, 0.5032], ["B", 0.4045, 0.0559, 0.3402], ["Hf", 0.4819, 0.3755, 0.5249], ["O", 0.1248, 0.731, 0.8517], ["O", 0.9277, 0.0758, 0.5831], ["O", 0.0548, 0.1854, 0.9774], ["O", 0.95, 0.6524, 0.2447], ["B", 0.3718, 0.6873, 0.4955], ["O", 0.6998, 0.6483, 0.6883], ["O", 0.5779, 0.8833, 0.8075], ["B", 0.6573, 0.1763, 0.5318], ["B", 0.2839, 0.4383, 0.9201], ["O", 0.1146, 0.2248, 0.6981], ["O", 0.2162, 0.4809, 0.0052], ["O", 0.5734, 0.4801, 0.6567], ["O", 0.5274, 0.1238, 0.8103], ["B", 0.6826, 0.5243, 0.6836], ["B", 0.2528, 0.5974, 0.3306], ["O", 0.0578, 0.7791, 0.4665], ["B", 0.6773, 0.5313, 0.4209], ["B", 0.4196, 0.0815, 0.8463], ["O", 0.184, 0.6976, 0.314], ["O", 0.596, 0.5665, 0.1261], ["O", 0.3245, 0.1108, 0.269], ["O", 0.0884, 0.6065, 0.6905], ["O", 0.9624, 0.4794, 0.0149], ["O", 0.9288, 0.6082, 0.8565], ["Hf", 0.4451, 0.8241, 0.6717], ["O", 0.8033, 0.8066, 0.877], ["B", 0.0187, 0.999, 0.2319], ["B", 0.7313, 0.3139, 0.1304], ["O", 0.5158, 0.0512, 0.3163], ["O", 0.4777, 0.8986, 0.146], ["O", 0.4995, 0.6919, 0.7877], ["O", 0.9967, 0.1138, 0.232], ["O", 0.9836, 0.861, 0.7214], ["B", 0.9036, 0.7042, 0.1527], ["O", 0.7771, 0.4624, 0.7006], ["B", 0.8262, 0.8903, 0.1854], ["B", 0.5568, 0.6811, 0.1108], ["O", 0.3493, 0.0099, 0.4405], ["B", 0.9443, 0.5838, 0.9701], ["O", 0.2789, 0.6669, 0.7331], ["B", 0.8747, 0.4814, 0.4501], ["O", 0.1208, 0.9943, 0.5036], ["O", 0.6808, 0.5632, 0.9361], ["O", 0.8264, 0.2935, 0.1896], ["O", 0.1173, 0.952, 0.2732], ["Hf", 0.9674, 0.2749, 0.2804], ["O", 0.3725, 0.983, 0.6433], ["O", 0.4261, 0.9778, 0.8996], ["Hf", 0.0879, 0.3672, 0.9966], ["O", 0.7136, 0.4095, 0.0659], ["O", 0.1353, 0.2606, 0.3895], ["O", 0.3487, 0.8406, 0.2892], ["O", 0.6426, 0.2294, 0.1309], ["Hf", 0.9726, 0.8083, 0.8801], ["O", 0.0191, 0.9731, 0.9468], ["O", 0.9154, 0.5687, 0.5233], ["B", 0.5467, 0.9532, 0.8984], ["O", 0.2306, 0.3447, 0.8655], ["O", 0.2962, 0.5305, 0.2298], ["B", 0.335, 0.0475, 0.5548], ["O", 0.2807, 0.2702, 0.153], ["O", 0.4667, 0.2505, 0.6653], ["O", 0.6136, 0.9931, 0.9845], ["Hf", 0.6564, 0.7266, 0.8698], ["O", 0.3427, 0.4174, 0.6336], ["O", 0.7377, 0.9626, 0.204], ["Hf", 0.4106, 0.5573, 0.7318], ["O", 0.4528, 0.6574, 0.5754], ["O", 0.9331, 0.2096, 0.4434]]}, "structure_after_r2scan": {"lattice_angstrom": [[12.17, -0.033, -0.27], [-0.033, 11.22, -0.373], [-0.27, -0.373, 10.896]], "sites_fractional": [["O", 0.9405, 0.4052, 0.3611], ["B", 0.0252, 0.0815, 0.0059], ["O", 0.5907, 0.7593, 0.0609], ["O", 0.0901, 0.3401, 0.1744], ["B", 0.0468, 0.3149, 0.6996], ["O", 0.8305, 0.7609, 0.2056], ["Hf", 0.1757, 0.8351, 0.3545], ["Hf", 0.9346, 0.5001, 0.6883], ["Hf", 0.5908, 0.0176, 0.1939], ["O", 0.3665, 0.5238, 0.9041], ["O", 0.6315, 0.2889, 0.5015], ["B", 0.6655, 0.5102, 0.0651], ["O", 0.3515, 0.1537, 0.8406], ["Hf", 0.743, 0.7868, 0.5725], ["O", 0.7807, 0.1557, 0.5026], ["Hf", 0.3075, 0.2707, 0.7219], ["B", 0.1342, 0.6836, 0.6957], ["B", 0.564, 0.1913, 0.7182], ["O", 0.6072, 0.8743, 0.5788], ["Hf", 0.2399, 0.3284, 0.2842], ["O", 0.6986, 0.6563, 0.4503], ["O", 0.9824, 0.3374, 0.5988], ["O", 0.8511, 0.8693, 0.4798], ["O", 0.2783, 0.1436, 0.5719], ["O", 0.958, 0.6876, 0.0567], ["Hf", 0.9895, 0.8823, 0.578], ["O", 0.4607, 0.7003, 0.2076], ["O", 0.6638, 0.1703, 0.6706], ["Hf", 0.4532, 0.5053, 0.2659], ["O", 0.2814, 0.7926, 0.4937], ["O", 0.4952, 0.3701, 0.1522], ["Hf", 0.0438, 0.5822, 0.41], ["O", 0.3965, 0.3634, 0.3776], ["O", 0.3487, 0.6072, 0.4059], ["O", 0.5654, 0.5049, 0.4101], ["O", 0.7497, 0.4605, 0.3723], ["O", 0.4606, 0.1629, 0.1037], ["B", 0.4035, 0.8162, 0.2113], ["Hf", 0.1014, 0.1421, 0.517], ["O", 0.1826, 0.4755, 0.3964], ["O", 0.0227, 0.3825, 0.8028], ["B", 0.5316, 0.2598, 0.1345], ["B", 0.3553, 0.185, 0.1463], ["O", 0.8784, 0.9663, 0.1944], ["B", 0.8858, 0.1215, 0.5028], ["B", 0.4065, 0.0846, 0.3391], ["Hf", 0.4988, 0.3827, 0.5351], ["O", 0.0812, 0.7907, 0.725], ["O", 0.9525, 0.0742, 0.5953], ["O", 0.0498, 0.1845, 0.9582], ["O", 0.9542, 0.6118, 0.2583], ["B", 0.3516, 0.7034, 0.495], ["O", 0.6978, 0.6656, 0.7143], ["O", 0.6235, 0.8964, 0.8231], ["B", 0.6915, 0.2063, 0.5574], ["B", 0.2695, 0.4714, 0.9285], ["O", 0.1343, 0.2394, 0.6858], ["O", 0.1904, 0.5124, 0.0016], ["O", 0.5731, 0.5001, 0.6706], ["O", 0.5479, 0.1523, 0.8321], ["B", 0.68, 0.5418, 0.691], ["B", 0.2463, 0.5656, 0.3319], ["O", 0.0484, 0.7575, 0.4605], ["B", 0.6742, 0.5444, 0.4117], ["B", 0.447, 0.0994, 0.8542], ["O", 0.1688, 0.6557, 0.3085], ["O", 0.5967, 0.5709, 0.1545], ["O", 0.3296, 0.137, 0.2568], ["O", 0.0716, 0.5917, 0.6305], ["O", 0.9648, 0.4738, 0.0117], ["O", 0.9566, 0.6163, 0.8531], ["Hf", 0.4918, 0.8563, 0.691], ["O", 0.8011, 0.8038, 0.9349], ["B", 0.989, 0.9768, 0.1903], ["B", 0.7314, 0.3005, 0.1427], ["O", 0.5143, 0.1053, 0.3366], ["O", 0.4646, 0.9105, 0.1856], ["O", 0.4941, 0.7182, 0.8152], ["O", 0.0195, 0.087, 0.1395], ["O", 0.8748, 0.829, 0.7053], ["B", 0.9169, 0.688, 0.1776], ["O", 0.7719, 0.4735, 0.6914], ["B", 0.8058, 0.8787, 0.222], ["B", 0.5536, 0.6851, 0.1365], ["O", 0.3587, 0.017, 0.4228], ["B", 0.9611, 0.5846, 0.9764], ["O", 0.2414, 0.662, 0.7282], ["B", 0.8565, 0.4681, 0.4124], ["O", 0.1224, 0.9704, 0.4909], ["O", 0.6802, 0.5596, 0.9591], ["O", 0.8314, 0.2589, 0.1716], ["O", 0.0648, 0.9042, 0.2337], ["Hf", 0.9757, 0.2521, 0.2588], ["O", 0.3961, 0.987, 0.6355], ["O", 0.4611, 0.982, 0.8837], ["Hf", 0.092, 0.3637, 0.9869], ["O", 0.7138, 0.4077, 0.0956], ["O", 0.1334, 0.2303, 0.3717], ["O", 0.3, 0.8237, 0.2405], ["O", 0.6397, 0.2242, 0.154], ["Hf", 0.9444, 0.8124, 0.8744], ["O", 0.0027, 0.9713, 0.9469], ["O", 0.8938, 0.5495, 0.5074], ["B", 0.5766, 0.9671, 0.913], ["O", 0.2398, 0.3599, 0.8675], ["O", 0.2905, 0.4984, 0.2256], ["B", 0.3466, 0.0461, 0.5461], ["O", 0.2842, 0.2651, 0.1083], ["O", 0.4773, 0.2446, 0.6578], ["O", 0.6256, 0.0061, 0.0186], ["Hf", 0.6588, 0.7256, 0.898], ["O", 0.3606, 0.4255, 0.6466], ["O", 0.7062, 0.9174, 0.259], ["Hf", 0.3892, 0.5906, 0.7439], ["O", 0.4298, 0.6993, 0.5908], ["O", 0.9486, 0.142, 0.4026]]}, "run_times": ["r²SCAN and HSE06 on the channel's crystal in our DFT code (8 atoms): 8 s on 16 vCPUs (Intel Xeon).", "melt, quench and vibrations of the glass with PET-MAD, 6 runs (116 atoms): 936 to 1,379 s each on 4 vCPUs (Intel Xeon).", "r²SCAN relaxation of the glass in our DFT code, 6 runs (116 atoms): 225 to 926 s each on 16 vCPUs (AMD EPYC).", "levels of the glass in our DFT code, once with HSE06 and twice with dielectric-dependent PBE0, 6 runs (116 atoms): 407 to 708 s each on 16 vCPUs (AMD EPYC, Intel Xeon).", "melt and quench of the insulator on the channel with PET-MAD, 10 runs (288 atoms): 691 to 1,654 s each on 16 vCPUs (AMD EPYC, Intel Xeon).", "r²SCAN relaxation of the stack in our DFT code, 10 runs (384 atoms): 227 to 401 s each on 16 vCPUs (Intel Xeon)."]}